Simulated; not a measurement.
{"formula": "BiScS2", "space_group": "C2/c", "property": "optical response and colour of a metal", "method": {"name": "r²SCAN+rVV10", "program": "dft", "known_error": "In our tests on 21 metals, its reflectance near 633 nm missed the measured one by 4 percentage points in the median, but by 19 to 28 in copper, TiN and AuAl₂, and in an earlier test by 38 in VN."}, "notes": ["The spectrum is that of independent particles, without local fields or spin–orbit coupling. The free electrons' damping isn't calculated, but taken as 0.1 eV. The transitions between bands are smeared by 0.1 eV, and their lifetimes, which would smooth peaks and dips, are left out.", "A reflectance is a flat surface's at normal incidence, and the colour is that of its mirror reflection in daylight. They and ε are means over polarisations. The film is free-standing and has that mean ε, and the sunlight is AM1.5G. The sphere is far smaller than the wavelength, and a value for a range is a mean over photon energy. The dip is the lowest clear local minimum from 390 to 750 nm, and its place is only rough.", "The lowest plasmon is taken as the first energy at which ε₁ rises through zero with an ε₂ under 2, or under 5 if that zero is sharp. The strongest peak of energy loss can lie far higher."], "values": {"unscreened_plasma_energy_of_free_electrons_eV": 4.2, "least_unscreened_plasma_energy_over_polarisations_eV": 0.77, "polarisation_of_plasmon_and_onset": "in the direction in which the crystal conducts best", "lowest_plasmon_eV": 7.41, "interband_onset_eV": null, "reflectance_percent": {"450 nm": 30, "550 nm": 42, "633 nm": 35, "650 nm": 33}, "permittivity_at_633_nm": {"ε1": 11, "ε2": 7.4}, "dip_in_reflectance": {"wavelength_nm": 720, "reflectance_percent": 28}, "interband_ε2": {"0.5 eV": 0.26, "0.75 eV": 0.11, "1 eV": 0.43, "1.25 eV": 1.8, "1.5 eV": 2.9, "2 eV": 8.2, "3 eV": 11, "5 eV": 6.8}, "colour_CIELAB": {"L*": 69, "a*": -5, "b*": 9, "C*": 11}, "sunlight_absorbed_by_an_opaque_piece_percent": 55, "daylight_through_a_10_nm_film_percent": 37, "width_of_hyperbolic_range_eV": 1.17, "absorption_of_a_small_sphere_in_water_um2_per_um3": {"400 to 700 nm": 14, "700 to 1350 nm": 13}, "mean_interband_ε2_from_800_to_2500_nm": 1.1}, "structure": {"cell": {"a": 16.908, "b": 3.656, "c": 6.368, "beta": 97.27}, "sites": [["Bi", "4e", 0, 0.1845, 0.25], ["Sc", "4c", 0.25, 0.25, 0], ["S", "8f", 0.1648, 0.247, 0.304]], "relaxed_in": "r²SCAN+rVV10", "starting_structure": "a calculated one from the Alexandria database"}, "ground_state": {"method": "r²SCAN+rVV10", "program": "dft", "energy_above_hull_meV_per_atom": 42, "magnetic_order": "none"}, "notes_on_the_results": {"notes": ["The free electrons' plasma energy is 4.20 eV (5.4 along c, 4.8 along b and 0.8 perpendicular to the bc plane). The plasmon is given for light polarised in the direction in which the crystal conducts best. That polarisation's ε₁ first rises through zero at 1.64 eV, but with an ε₂ of 2.9 that is too damped to count as a plasmon. With such a loss a zero counts only if its width is under a fifth of its energy, and this one's width is 0.36 eV. The lowest zero that is sharp, or has little loss, is the plasmon at 7.41 eV.", "Up to 8 eV, the mean ε₂ of the transitions between bands has local peaks of 12 at 2.2 eV, 12 at 3.2 eV and 9.4 at 4.2 eV. For light polarised in the direction in which the crystal conducts best, the ε₂ of the transitions between bands is already over 1 at 0.3 eV, the lowest energy that is looked at, so no onset is given. But it falls under 1 higher up. Counting only energies below 5 eV, it stays there longest from 0.44 eV, and that stretch ends at 1.27 eV. A clear window, in which it stays under 1 just above the plasmon, is looked for only where the plasmon lies under 5 eV.", "At 633 nm, by axis, ε is 4.9 + 5.3i along c, 8.5 + 11i along b and 20 + 5.4i perpendicular to the bc plane. Depending on the polarisation, the reflectance runs from 25 to 42%, a contrast of 16 points by the unrounded values.", "Between 0.5 and 5 eV, a small sphere of it in water absorbs with its most prominent peak at 1.43 eV, where its cross-section for each volume is 23 μm² per μm³ and ε is −3.7 + 2.7i for the polarisation that absorbs most. By 5 eV that cross-section has risen further, to 52. The sphere's plasmon needs ε₁ near −3.5 and a small ε₂.", "From 0.3 eV, the lowest energy that is looked at, to 1.47 eV the crystal is hyperbolic: ε₁ is negative for one polarisation and positive for another, and in both larger in size than ε₂. The loss matters least at 0.92 eV, where ε is −25 + 3.8i along c and 15 + 0.40i perpendicular to the bc plane. Its upper end is set by the negative ε₁, and just beyond it ε is −2.7 + 2.8i along c."]}, "run_times": {"this_property": ["r²SCAN+rVV10 single point with independent-particle optics (8 atoms, 360 k-points, 65 empty bands): 5.6 min on 16 vCPUs (AMD EPYC)."]}}